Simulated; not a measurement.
{"formula": "Sc5ZrPt6", "space_group": "Immm", "property": "relaxed structure and formation energy", "method": {"name": "r²SCAN", "program": "our DFT code", "known_error": "On alloys and other crystals with few anions or none in our tests, it missed measured formation enthalpies by 0.05 eV per atom and volumes by 1.5% on average. Its competing phases and elements may have used any of our builds. Put on one zero, their energies agreed within 0.13 meV per atom in nine of ten, but about one magnetic run in fifty ended in another state."}, "notes": ["A learned potential took the relaxation's first steps, and DFT finished it. No distortion of lower symmetry was looked for, except any that an order of spins or orbitals brings, so the crystal may be unstable against one.", "The values with spin–orbit coupling rest on a further run, with no atom moved. All the others leave it out. In our tests on six compounds, our DFT code and VASP differed by 0.01 eV per atom on average in the coupling's effect on the formation energy.", "The hull is built from a list of measured and predicted phases of these elements, in the same method. Most of those were relaxed by a learned potential and then loosely by DFT, which in a few left the potential's cell as it was.", "In our tests the cohesive energies of 22 transition metals missed by 0.4 eV per atom on average, and a compound carries its elements' errors in proportion.", "The states at the Fermi level are averaged over about 0.1 eV.", "A label such as Sc1 counts that element's sites, in the structure's order.", "The formation energy is relative to hcp Sc (ferromagnetic in r²SCAN, unlike the real metal; the moments lower that metal by about 40 meV per Sc atom), ω-Zr (lower in r²SCAN than its usual form) and fcc Pt.", "Our list of phases has no other structure of this formula, so none was compared."], "values": {"formation_energy_eV_per_atom": -1.249, "energy_above_hull_meV_per_atom": 52, "cohesive_energy_eV_per_atom": 6.24, "band_gap_eV": 0.0, "states_at_fermi_level_per_eV_per_atom": 0.67, "unenhanced_sommerfeld_coefficient_mJ_per_K2_per_mol_of_atoms": 1.59, "density_g_per_cm3": 11.46, "volume_Å3_per_atom": 17.95, "magnetic_order": "none", "formation_energy_with_spin_orbit_eV_per_atom": -1.225, "band_gap_with_spin_orbit_eV": 0.0, "states_at_fermi_level_with_spin_orbit_per_eV_per_atom": 0.65, "dimensions_of_bonding": 3, "is_polar": false, "nearest_neighbours_Å": {"Zr–Pt": 2.82, "Sc–Pt": 2.83}, "neighbours": {"Sc1": "8 Pt (4 at 2.83 and 4 at 2.89 Å), 4 Sc at 3.29 Å and 2 Zr at 3.31 Å", "Sc2": "8 Pt (6 at 2.85 and 2 at 2.87 Å), 4 Sc (2 at 3.26 and 2 at 3.31 Å) and 2 Zr at 3.33 Å", "Sc3": "8 Pt (4 at 2.86, 2 at 2.88 and 2 at 2.89 Å) and 6 Sc (2 at 3.26, 2 at 3.29 and 2 at 3.31 Å)", "Zr": "8 Pt (4 at 2.82 and 4 at 2.83 Å) and 6 Sc (2 at 3.31 and 4 at 3.33 Å)", "Pt1": "2 Zr at 2.83 Å, 6 Sc (2 at 2.87, 2 at 2.88 and 2 at 2.89 Å) and 5 Pt (1 at 3.21 and 4 at 3.27 Å)", "Pt2": "1 Zr at 2.82 Å, 7 Sc at 2.83 to 2.89 Å and 6 Pt at 3.27 to 3.34 Å"}, "lowest_mixture_of_other_formulas": [{"formula": "ScPt", "space_group": "Cmcm", "share_of_atoms": 0.833, "formation_energy_eV_per_atom": -1.32, "structure_is_from": "OQMD"}, {"formula": "ZrPt", "space_group": "Cmcm", "share_of_atoms": 0.167, "formation_energy_eV_per_atom": -1.207, "structure_is_from": "the Materials Project"}], "energy_above_that_mixture_meV_per_atom": 52}, "structure": {"cell": {"a": 4.656, "b": 6.626, "c": 13.965}, "sites": [["Sc", "2a", 0, 0, 0], ["Sc", "4i", 0, 0, 0.3298], ["Sc", "4j", 0.5, 0, 0.166], ["Zr", "2d", 0.5, 0, 0.5], ["Pt", "4h", 0, 0.242, 0.5], ["Pt", "8l", 0, 0.2514, 0.1642]], "relaxed_in": "r²SCAN", "before_relaxation": {"source": "a calculated one from the Alexandria database", "space_group": "Immm", "cell": {"a": 4.688, "b": 6.634, "c": 14.056}, "sites": [["Sc", "2a", 0, 0, 0], ["Sc", "4i", 0, 0, 0.3308], ["Sc", "4j", 0.5, 0, 0.1665], ["Zr", "2d", 0.5, 0, 0.5], ["Pt", "4h", 0, 0.2456, 0.5], ["Pt", "8l", 0, 0.2511, 0.1656]]}}, "notes_on_the_results": {"notes": ["The ScPt in the mixture lies 15 meV per atom below a measured form, which is in space group Pm-3m (COD 1523662).", "No lower state came from starting with parallel spins."]}, "run_times": {"relaxation_and_ground_state": ["The learned potential PET-MAD, first guess at the structure, which DFT may not use (12 atoms): 11 s on 4 vCPUs (AMD EPYC).", "Our DFT code, r²SCAN single point, 4 runs (12 atoms): from 10 s (144 k-points, light settings) to 27 s (48 k-points, spin-polarised) on 4 vCPUs, summing to 71 s.", "Our DFT code, r²SCAN single point (12 atoms, 432 k-points): 37 s on 16 vCPUs (Intel Xeon).", "Our DFT code, r²SCAN relaxation, 2 runs (12 atoms, 5 steps): 19 s (200 k-points) and 57 s (432 k-points) on 16 vCPUs.", "Our DFT code, r²SCAN single point with band energies (12 atoms, 192 k-points, bands at 175 k-points): 10 s on 16 vCPUs (AMD EPYC).", "Our DFT code, r²SCAN single point with density of states (12 atoms, 135 k-points, 1,080-point k-mesh for the density of states): 19 s on 16 vCPUs (Intel Xeon).", "Our DFT code, r²SCAN+SOC single point with density of states (12 atoms, 135 k-points, 1,080-point k-mesh for the density of states): 45 s on 16 vCPUs (AMD EPYC).", "Together these used 55 vCPU-minutes."]}}